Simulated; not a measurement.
{"formula": "K2LiLuCl6", "space_group": "Fm-3m", "property": "relaxed structure and formation energy", "method": {"name": "r²SCAN+rVV10", "program": "dft"}, "notes": ["A learned potential took the relaxation's first steps, and DFT finished it. No distortion of lower symmetry was looked for, except any that an order of spins or orbitals brings, so the crystal may be unstable against one.", "The hull is built from a list of measured and predicted phases of these elements, in the same method. Most of those were relaxed by a learned potential and then loosely by DFT, which in a few left the potential's cell as it was.", "The formation energy is relative to bcc K, bcc Li, hcp Lu (ferromagnetic in r²SCAN+rVV10, unlike the real metal; the moments lower that metal by about 25 meV per Lu atom) and Cl₂ molecules.", "Our list of phases has no other structure of this formula, so none was compared.", "The relaxed crystal is itself among the listed phases, one from the Materials Project.", "The gap of a halide in r²SCAN+rVV10 is typically 25 to 35% too narrow, by our tests."], "values": {"formation_energy_eV_per_atom": -2.421, "energy_above_hull_meV_per_atom": 22, "cohesive_energy_eV_per_atom": 4.01, "band_gap_eV": 5.81, "gap_is_direct": true, "least_direct_gap_eV": 5.81, "density_g_per_cm3": 3.06, "volume_Å3_per_atom": 25.63, "magnetic_order": "none", "dimensions_of_bonding": 3, "is_polar": false, "nearest_neighbours_Å": {"Li–Cl": 2.49, "Lu–Cl": 2.55, "K–Cl": 3.57}, "neighbours": {"K": "12 Cl at 3.57 Å [KCl₁₂ cuboctahedron]", "Li": "6 Cl at 2.49 Å [LiCl₆ octahedron]", "Lu": "6 Cl at 2.55 Å [LuCl₆ octahedron]", "Cl": "1 Li at 2.49 Å, 1 Lu at 2.55 Å and 4 K at 3.57 Å"}, "lowest_mixture_of_other_formulas": [{"formula": "K2LuCl5", "space_group": "Pnma", "share_of_atoms": 0.8, "formation_energy_eV_per_atom": -2.523, "structure_is_by_analogy": true}, {"formula": "LiCl", "space_group": "Fm-3m", "share_of_atoms": 0.2, "formation_energy_eV_per_atom": -2.126, "structure_is_from": "the Materials Project"}], "energy_above_that_mixture_meV_per_atom": 22}, "structure": {"cell": {"a": 10.083}, "sites": [["K", "8c", 0.25, 0.25, 0.25], ["Li", "4a", 0, 0, 0], ["Lu", "4b", 0.5, 0.5, 0.5], ["Cl", "24e", 0.2471, 0, 0]], "relaxed_in": "r²SCAN+rVV10", "before_relaxation": {"source": "a calculated one from the Materials Project", "space_group": "Fm-3m", "cell": {"a": 10.281}, "sites": [["K", "8c", 0.25, 0.25, 0.25], ["Li", "4a", 0, 0, 0], ["Lu", "4b", 0.5, 0.5, 0.5], ["Cl", "24e", 0.2499, 0, 0]]}}, "notes_on_the_results": {"notes": ["Through its 6 Cl, Li shares corners with 6 Lu. Through its 6 Cl, Lu shares corners with 6 Li. That count leaves out K.", "No moments survive from a start with parallel spins.", "The band gap is direct, at Γ."], "on_the_method": {"known_error": "On compounds with a large volume per atom in our tests, it missed measured formation enthalpies by 0.06 eV per atom and volumes by 1.7% on average. Its competing phases and elements may have used any of our builds. Put on one zero, their energies agreed within 0.13 meV per atom in nine of ten, but about one magnetic run in fifty ended in another state."}}, "run_times": {"relaxation_and_ground_state": ["r²SCAN+rVV10 single point (10 atoms, 4×4×4 k-mesh, spin-polarised): 7 s on 4 vCPUs (Intel Xeon).", "r²SCAN+rVV10 relaxation (10 atoms, 4×4×4 k-mesh, 5 steps): 12 s on 4 vCPUs (Intel Xeon).", "r²SCAN+rVV10 relaxation (10 atoms, 6×6×6 k-mesh, 2 steps): 5 s on 16 vCPUs (Intel Xeon).", "r²SCAN+rVV10 single point with band energies, 2 runs (10 atoms, 4×4×4 k-mesh): 8 s (bands at 2 k-points) and 9 s (bands at 20 k-points) on 4 vCPUs (Intel Xeon).", "Together these used 3.7 vCPU-minutes."]}}